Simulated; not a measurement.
{"formula": "LiThNSe", "space_group": "R-3m", "property": "spin–orbit splittings at the band edges", "method": {"name": "r²SCAN with spin–orbit coupling", "program": "dft", "known_error": "In our tests on 11 semiconductors with no atom heavier than tellurium, r²SCAN's split-off energies were typically 5% under the measured ones (in Carrier and Wei, arXiv:cond-mat/0403409), while its gaps are usually too narrow, and its spin splittings have had only one test against measurement (Sakano et al., arXiv:1205.3005)."}, "notes": ["The bands, and so the gap, were made self-consistent with spin–orbit coupling, with no atom moved.", "The crystal has an inversion, which with time reversal keeps every level twofold, so no band's spins are split.", "Coordinates of k are in the reciprocal axes of the conventional cell.", "The remaining notes are on the crystal's structure and ground state.", "The gap in r²SCAN is typically 20 to 30% too narrow, by our tests."], "values": {"r²SCAN_gap_without_the_coupling_eV": 2.06, "r²SCAN_gap_with_the_coupling_eV": 2.0, "valence_top_at": "near k = (0.33, 0.33, 0.33)", "conduction_bottom_at": "Γ", "valence_spin_splitting_meV": 0, "valence_spin_splitting_coefficient_α_eV_Å": 0, "conduction_spin_splitting_meV": 0, "conduction_spin_splitting_coefficient_α_eV_Å": 0}, "structure": {"cell": {"a": 4.076, "c": 31.925}, "sites": [["Li", "6c", 0, 0, 0.1944], ["Th", "6c", 0, 0, 0.3788], ["N", "6c", 0, 0, 0.305], ["Se", "6c", 0, 0, 0.1123]], "relaxed_in": "r²SCAN", "starting_structure": "a calculated one from the Alexandria database"}, "ground_state": {"method": "r²SCAN", "program": "dft", "energy_above_hull_meV_per_atom": 4, "magnetic_order": "none"}, "notes_on_the_results": {"notes": ["Without the coupling, neither edge is a threefold level that lies clear of the other bands, so no split-off energy is given."]}, "run_times": {"this_property": ["r²SCAN+SOC single point with band energies (8 atoms, 100 k-points, with a search for the band edges over many further k-points): 15 s on 16 vCPUs (Intel Xeon)."]}}